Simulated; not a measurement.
{"formula": "Cs3Sb2I9", "space_group": "P-3m1", "property": "an insulator's gap by GW with its levels iterated, and r²SCAN's screening held", "method": {"name": "evGW₀, starting from the crystal as relaxed in r²SCAN+rVV10", "program": "VASP 6.6.1; our DFT code", "as_run": ["evGW₀, by VASP on top of our DFT code's G₀W₀, on the structure that r²SCAN+rVV10 relaxed in our DFT code, without spin–orbit coupling or phonons. The levels in G are iterated, while the orbitals and the screening stay r²SCAN's."], "by_quantity": ["band gap, least direct gap: evGW₀"], "in_general": "The quasiparticle levels are put back into the Green's function until they reproduce themselves, while the orbitals and the screening stay r²SCAN's. That suits s and p semiconductors, and fails where r²SCAN's bands are poor. Spin–orbit coupling and phonons are left out. On nine simple solids it missed measured gaps, with phonons' effect removed, by 0.1 eV on average and 0.4 at worst. Our DFT code calculates the first step and VASP the further cycles. Our own scripts extrapolate the first step in plane waves and k-points, add the cycles' change, and interpolate onto denser bands."}, "notes": ["evGW₀, by VASP on top of our DFT code's G₀W₀, on the structure that r²SCAN+rVV10 relaxed in our DFT code, without spin–orbit coupling or phonons. The levels in G are iterated, while the orbitals and the screening stay r²SCAN's.", "Convergence: the first step is our DFT code's, extrapolated in its k-mesh and basis, with a remainder that is fitted to higher cutoffs in small cells. What the cycles add to it is VASP's, on 4 k-points with the screening cut off at 100 eV. The numerical error is about ±0.10 eV, its largest part from the cycles' k-mesh."], "structure": {"cell": {"a": 8.39, "c": 10.364}, "sites": [["Cs", "1a", 0, 0, 0], ["Cs", "2d", "1/3", "2/3", 0.3294], ["Sb", "2d", "1/3", "2/3", 0.8105], ["I", "3e", 0.5, 0, 0], ["I", "6i", 0.1656, 0.8344, 0.6614]], "relaxed_in": "r²SCAN+rVV10", "starting_structure": "a measured one from the Crystallography Open Database"}, "values": {"band_gap_by_evGW₀_in_eV": 2.51, "least_direct_gap_by_evGW₀_in_eV": 2.53}, "notes_on_the_results": {"notes": ["Band gap by evGW₀: 2.51 eV, indirect, from a point near k = (0.13, 0.07, 0) to Γ. At their nearest, the two edges' k-points lie 0.15 Å⁻¹ apart. The least direct gap is 2.53 eV, at Γ. Here k is in the reciprocal axes of the conventional cell.", "Between the two edge states r²SCAN gives a gap of 1.55 eV, one step of GW from it gives 2.38 and evGW₀ gives 2.51.", "One step keeps only the share Z of the correction, 0.76 at the top and 0.78 at the bottom, and iterating the levels restores part of the rest.", "Spin–orbit coupling narrows r²SCAN's gap by 0.13 eV, which isn't included."], "on_the_method": {"caveats": ["The numerical error is about ±0.10 eV, its largest part from the cycles' k-mesh."], "uncertainty_of_the_calculation": {"band gap": "0.1 eV"}}}, "run_times": {"this_calculation": ["Our DFT code, G₀W₀@r²SCAN quasiparticle energies with their ground state, 3 runs (14 atoms): from 21 s (1 k-point, 1,540 bands, 100 eV screening cutoff) to 72 s (1 k-point, 1,655 bands, 105 eV screening cutoff) on 4 vCPUs (AMD EPYC), summing to 2.2 min.", "Our DFT code, G₀W₀@r²SCAN quasiparticle energies with their ground state, 2 runs (14 atoms): 26 s (9 k-points, 1,540 bands, 100 eV screening cutoff) and 61 s (1 k-point, 3,152 bands, 165 eV screening cutoff) on 16 vCPUs.", "Our DFT code, G₀W₀@r²SCAN quasiparticle energies with their ground state (14 atoms, 1 k-point, 6,126 bands, 260 eV screening cutoff): 66 s on 60 vCPUs (AMD EPYC).", "Our DFT code, r²SCAN+rVV10 single point with band energies (14 atoms, 18 k-points, bands at 2 k-points): 11 s on 4 vCPUs (AMD EPYC).", "Our DFT code, r²SCAN single point, 2 runs (14 atoms): 10 s (18 k-points) and 1.7 min (100 k-points) on 4 vCPUs.", "Our DFT code, r²SCAN single point with band energies (14 atoms, 18 k-points, bands at 35 k-points): 10 s on 16 vCPUs (AMD EPYC).", "Our DFT code, r²SCAN single point with band energies, 3 runs (14 atoms, 18 k-points): from 44 s (bands at 3 k-points) to 1.8 min (bands at 23 k-points) on 4 vCPUs (Intel Xeon), summing to 4.1 min.", "Our DFT code, r²SCAN+SOC single point with band energies (14 atoms, 18 k-points, with a search for the band edges over many further k-points): 42 s on 16 vCPUs (Intel Xeon)."]}}